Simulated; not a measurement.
{"formula": "Ti3NbSb", "space_group": "P-1", "property": "relaxed structure and formation energy", "method": {"name": "r²SCAN", "program": "dft", "known_error": "On compounds other than oxides and halides in our tests, it missed measured formation enthalpies by 0.06 eV per atom and volumes by 1.6% on average. Its competing phases and elements may have used any of our builds. Put on one zero, their energies agreed within 0.13 meV per atom in nine of ten, but about one magnetic run in fifty ended in another state."}, "notes": ["A learned potential took the relaxation's first steps, and DFT finished it. No distortion of lower symmetry was looked for, except any that an order of spins or orbitals brings, so the crystal may be unstable against one.", "The values with spin–orbit coupling rest on a further run, with no atom moved and the spins started along c. All the others leave it out.", "The hull is built from a list of measured and predicted phases of these elements, in the same method. Most of those were relaxed by a learned potential and then loosely by DFT, which in a few left the potential's cell as it was.", "In our tests the cohesive energies of 22 transition metals missed by 0.4 eV per atom on average, and a compound carries its elements' errors in proportion.", "The states at the Fermi level are averaged over about 0.1 eV.", "A label such as Ti1 counts that element's sites, in the structure's order.", "The formation energy is relative to ω-Ti (lower in r²SCAN than its usual form), bcc Nb and rhombohedral Sb.", "Our list of phases has no other structure of this formula, so none was compared."], "caution": "Some of these results are doubtful; see the notes after them.", "structure": {"cell": {"a": 4.939, "b": 5.698, "c": 6.939, "alpha": 79.4, "beta": 70.35, "gamma": 81.89}, "sites": [["Ti", "2i", 0.1391, 0.2908, 0.6145], ["Ti", "2i", 0.3805, 0.0987, 0.2032], ["Ti", "2i", 0.444, 0.6062, 0.1874], ["Nb", "1a", 0, 0, 0], ["Nb", "1c", 0, 0.5, 0], ["Sb", "2i", 0.2434, 0.7754, 0.6014]], "relaxed_in": "r²SCAN", "before_relaxation": {"source": "a calculated one from the Alexandria database", "space_group": "P-1", "cell": {"a": 4.928, "b": 5.718, "c": 6.959, "alpha": 79.3, "beta": 70.37, "gamma": 82.38}, "sites": [["Ti", "2i", 0.1422, 0.2921, 0.6127], ["Ti", "2i", 0.3835, 0.0968, 0.2011], ["Ti", "2i", 0.4436, 0.6059, 0.1888], ["Nb", "1a", 0, 0, 0], ["Nb", "1c", 0, 0.5, 0], ["Sb", "2i", 0.2411, 0.777, 0.6012]]}}, "values": {"formation_energy_eV_per_atom": -0.292, "energy_above_hull_meV_per_atom": 62, "cohesive_energy_eV_per_atom": 4.9, "band_gap_eV": 0.0, "states_at_fermi_level_per_eV_per_atom": 0.7, "unenhanced_sommerfeld_coefficient_mJ_per_K2_per_mol_of_atoms": 1.64, "density_g_per_cm3": 6.61, "volume_Å3_per_atom": 18.01, "magnetic_order": "antiferromagnetic", "kind_of_order_is_decided_in_this_method": false, "net_moment_μB_per_formula_unit": 0.0, "formation_energy_with_spin_orbit_eV_per_atom": -0.291, "band_gap_with_spin_orbit_eV": 0.0, "states_at_fermi_level_with_spin_orbit_per_eV_per_atom": 0.7, "dimensions_of_bonding": 3, "is_polar": false, "nearest_neighbours_Å": {"Ti–Nb": 2.65, "Ti–Ti": 2.77, "Ti–Sb": 2.86}, "neighbours": {"Ti1": "7 Ti at 2.77 to 3.41 Å, 2 Nb at 2.80 and 2.96 Å and 4 Sb (1 at 2.86, 1 at 2.88 and 2 at 2.92 Å)", "Ti2": "7 Ti at 2.80 to 3.41 Å, 3 Nb (1 at 2.86, 1 at 2.93 and 1 at 3.18 Å) and 3 Sb (1 at 2.87, 1 at 2.95 and 1 at 2.96 Å)", "Ti3": "4 Nb (1 at 2.65 and 3 at 3.07 to 3.54 Å), 7 Ti at 2.77 to 3.18 Å and 2 Sb at 2.94 and 3.00 Å", "Nb1": "10 Ti (6 at 2.80 to 2.93 and 4 at 3.32 to 3.54 Å), 2 Nb at 2.85 Å and 2 Sb at 3.06 Å", "Nb2": "8 Ti at 2.65 to 3.18 Å, 2 Nb at 2.85 Å and 2 Sb at 2.87 Å [cuboctahedron]", "Sb": "9 Ti at 2.86 to 3.00 Å and 2 Nb at 2.87 and 3.06 Å"}, "shortest_distances_of_other_pairs_Å": {"Sb–Sb": 3.61}, "lowest_mixture_of_other_formulas": [{"formula": "Ti3Sb", "space_group": "Pm-3n", "share_of_atoms": 0.8, "formation_energy_eV_per_atom": -0.444, "structure_is_from": "the Materials Project"}, {"formula": "Nb", "share_of_atoms": 0.2}], "energy_above_that_mixture_meV_per_atom": 62}, "notes_on_the_results": {"notes": ["The magnetic order is undecided, since the lowest states are too close to rank with confidence. Only some starts reach its moments, and DFT often gives such a metal moments that the real one lacks, so this one's may not be real."]}, "run_times": {"relaxation_and_ground_state": ["The learned potential PET-MAD, first guess at the structure, which DFT may not use (10 atoms): 20 s on 4 vCPUs (AMD EPYC).", "r²SCAN single point, 2 runs (10 atoms, 60 k-points, spin-polarised): 30 to 33 s each on 4 vCPUs (AMD EPYC).", "r²SCAN single point, 45 runs: from 6 s (10 atoms, 196 k-points, light settings) to 1.8 min (20 atoms, 288 k-points, spin-polarised) on 16 vCPUs (AMD EPYC), summing to 30 min.", "r²SCAN relaxation, 4 runs: from 17 s (10 atoms, 240 k-points, 5 steps) to 3.7 min (10 atoms, 576 k-points, spin-polarised, 8 steps) on 16 vCPUs (AMD EPYC), summing to 6.0 min.", "r²SCAN single point with band energies (20 atoms, 288 k-points, bands at 358 k-points, spin-polarised): 3.4 min on 16 vCPUs (AMD EPYC).", "r²SCAN single point with density of states (20 atoms, 60 k-points, 480-point k-mesh for the density of states, spin-polarised): 71 s on 16 vCPUs (AMD EPYC).", "r²SCAN+SOC single point with density of states (20 atoms, 60 k-points, 480-point k-mesh for the density of states): 4.8 min on 16 vCPUs (AMD EPYC).", "Together these used 12 vCPU-hours."]}}